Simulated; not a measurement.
{"formula": "Pd4Au5Zn2", "space_group": "P2/m", "property": "electric field gradients and quadrupole couplings", "method": {"name": "r²SCAN", "program": "our DFT code", "known_error": "These runs use's own PAW data, which differ from the ground state's."}, "notes": ["The gradients are for atoms at rest. Vzz is the tensor's principal value of largest size. A coupling is the size of eQVzz/h, for the isotope's tabulated quadrupole moment Q (Stone, IAEA, INDC(NDS)-0833, 2021). A site's number counts its element's sites in the structure's order.", "Spin–orbit coupling is left out, which can move the gradients at and beside Au. In our tests it moved some heavy elements' by next to nothing, and Bi's in Bi₂Se₃ by over half."], "caution": "Some of these results are doubtful; see the notes after them.", "structure": {"cell": {"a": 7.018, "b": 2.86, "c": 8.816, "beta": 94.4}, "sites": [["Pd", "2m", 0.2663, 0, 0.5649], ["Pd", "2m", 0.3149, 0, 0.1271], ["Au", "1b", 0, 0.5, 0], ["Au", "2n", 0.0471, 0.5, 0.3229], ["Au", "2n", 0.3319, 0.5, 0.8482], ["Zn", "2n", 0.4234, 0.5, 0.3609]], "relaxed_in": "r²SCAN", "starting_structure": "a calculated one from the Alexandria database"}, "values": {"sites": {"Pd1": {"Vzz_1e21_V_per_m2": -4.25, "asymmetry": 0.88, "isotope": "105Pd", "quadrupole_coupling_size_MHz": 67.8, "highest_NQR_line_MHz": 18.3}, "Pd2": {"Vzz_1e21_V_per_m2": 4.22, "asymmetry": 0.45, "isotope": "105Pd", "quadrupole_coupling_size_MHz": 67.3, "highest_NQR_line_MHz": 19.5}, "Au1": {"Vzz_1e21_V_per_m2": -9.97, "asymmetry": 0.01, "Vzz_axis": "at 58° to its shortest bond (to Au)", "isotope": "197Au", "quadrupole_coupling_size_MHz": 132, "highest_NQR_line_MHz": 66.0}, "Au2": {"Vzz_1e21_V_per_m2": -2.1, "asymmetry": 0.08, "Vzz_axis": "at 54° to its shortest bond (to Zn)", "isotope": "197Au", "quadrupole_coupling_size_MHz": 27.7, "highest_NQR_line_MHz": 13.9}, "Au3": {"Vzz_1e21_V_per_m2": -3.39, "asymmetry": 0.76, "Vzz_axis": "at 20° to its shortest bond (to Zn)", "isotope": "197Au", "quadrupole_coupling_size_MHz": 44.8, "highest_NQR_line_MHz": 24.4}, "Zn": {"Vzz_1e21_V_per_m2": 3.31, "asymmetry": 0.27, "isotope": "67Zn", "quadrupole_coupling_size_MHz": 9.77, "highest_NQR_line_MHz": 2.89}}}, "ground_state": {"method": "r²SCAN", "program": "our DFT code", "energy_above_hull_meV_per_atom": 57, "magnetic_order": "none"}, "notes_on_the_results": {"notes": ["At Au2, a coarser mesh of k-points changes the gradient by 8%.", "At Au3, a coarser mesh of k-points changes the gradient by 6%.", "By Löwdin's projections in our DFT code, Au1's d orbitals hold 9.75 electrons, and dxy + dx²−y² − (dxz + dyz)/2 − dz² is +0.01, with z along the axis of Vzz; Au2's d orbitals hold 9.77 electrons, and dxy + dx²−y² − (dxz + dyz)/2 − dz² is 0.00, with z along the axis of Vzz; Au3's d orbitals hold 9.77 electrons, and dxy + dx²−y² − (dxz + dyz)/2 − dz² is +0.02, with z along the axis of Vzz. These counts move charge from anions to cations, so they compare only between sites with like neighbours, and to about 0.03 electron. A positive imbalance makes Vzz more positive, but uneven p orbitals, which aren't counted, often outweigh it.", "The gradient at Pd1 and Pd2 is what is left of large parts that cancel. In our repeats of gradients over 0.3 × 10²¹ V/m² that passed our other checks, our DFT code's and VASP's sizes differed by over a quarter at 3 of 36 sites of Pd.", "The gradient at Au1, Au2 and Au3 is less sure than the known error says. Those of linear gold(I) were 11 to 38% too small, and those of square-planar gold(III) up to 1.9 mm/s off, most of all where the measured one is near zero.", "At Pd1, Pd2 and Zn, a coarser mesh of k-points may change the gradient by up to a quarter, or by 0.04 × 10²¹ V/m² where it is small.", "Where the asymmetry is near 1, Vzz's sign and axis say little."]}, "run_times": {"this_property": ["Our DFT code, r²SCAN single point with electric field gradients (11 atoms, 990 k-points): 38 s on 16 vCPUs (Intel Xeon).", "Our DFT code, r²SCAN single point with electric field gradients on a coarser k-mesh as a check (11 atoms, 504 k-points): 72 s on 4 vCPUs (Intel Xeon).", "Our DFT code, r²SCAN single point (11 atoms, 504 k-points): 33 s on 16 vCPUs (Intel Xeon).", "Together these used 24 vCPU-minutes."]}}